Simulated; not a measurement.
{"material": "amorphous Al₈₁Ta₁₄Nb₅ oxide", "family": "amorphous high-κ oxides", "design": {"base": "Al", "second": "Ta", "second_percent": 14, "third": "Nb", "third_percent": 5, "fourth": null, "fourth_percent": 0, "nitrogen": 0}, "nominal_atomic_percent": {"Al": 30.11, "Nb": 1.86, "O": 62.83, "Ta": 5.2}, "method": "One cell of this glass, which learned potentials quenched from the melt and DFT then relaxed. One cell's values scatter about the glass's. Springs kept the hot anions from pairing. So fast a quench leaves more disorder than a real glass has, and the composition may really crystallise or unmix. VASP then calculated the cells in r²SCAN+rVV10 at one k-point, without spin. A cell counts as relaxed if no force is over 0.15 eV/Å. A learned potential proposes how the ions follow a strain or a field, and directions in which it slides are pinned. That can leave one cell's modulus a fifth too high. The moduli are Voigt's averages, an upper bound. Neighbours are counted within 1.32 times the cation's usual distance to its three nearest anions, and their means are over the cations. The mean bond length averages each kind of bond's median. The formation energy is from the elements' crystals and molecules, whose runs had their own cutoff and k-meshes, with no correction. The electrons' responses are plain r²SCAN's. The spectrum is of independent electrons on a finer mesh, with the empty bands raised by HSE06's shift. Tauc's line is fitted where α is 30,000 to 200,000 per cm, and no gap is given where it ends well below the cells' lowest transitions. The index is at 633 nm, from ε∞ in a finite field, with that spectrum's dispersion.", "check_against_measurements": {"summary": "Against measurements on dense films and bulk glasses of oxides and oxynitrides, this method's mean error, and its root-mean-square error in a change, were: density 1% low and 5% (45 cases); Young's modulus 18% low and 21% (29 cases); index 1% high and 3% (34 cases); dielectric constant κ 3% low and 37% (76 cases); Tauc gap 13% low and 23% (31 cases, and 1 with no value). Over amorphous materials of all sorts, they were 1% high and 2% for 50 bond lengths, and 1% high and 13% for 53 coordination numbers. No formation energy or thermal conductivity was compared.", "properties": {"density": {"bar": "met", "least_change_taken_as_resolved": "12%"}, "Young's modulus": {"bar": "missed, with an error in a change of 21% (23% among films), against a bar of 11% and 64% for predicting no change", "least_change_taken_as_resolved": "26%"}, "refractive index": {"bar": "missed, with an error in a change of 4.1% among films, against a bar of 3.5% and 19% for predicting no change", "least_change_taken_as_resolved": "7%"}, "dielectric constant κ": {"bar": "missed, with an error in a change of 37% (45% among films), against a bar of 15% and 90% for predicting no change", "least_change_taken_as_resolved": "57%"}, "Tauc gap": {"bar": "missed, with an error in a change of 23%, against a bar of 9% and 39% for predicting no change", "least_change_taken_as_resolved": "26%"}, "mean bond length": {"bar": "missed, with an error in a change of 2.7% among films, against a bar of 2% and 22% for predicting no change", "least_change_taken_as_resolved": "4%"}, "mean coordination number": {"bar": "missed, with an error in a change of 13% (15% among films), against a bar of 10% and 69% for predicting no change", "least_change_taken_as_resolved": "17%"}}}, "atoms_in_the_cell": {"Al": 31, "Nb": 2, "O": 64, "Ta": 5}, "density_g_per_cm3": 4.119, "youngs_modulus_gpa": 152.16, "mean_coordination": 4.816, "mean_bond_length_angstrom": 1.844, "formation_energy_ev_per_atom": -3.177, "bulk_modulus_gpa": 124.303, "shear_modulus_gpa": 58.704, "failures": [], "structure_from_the_learned_potential": {"cubic_cell_side_angstrom": 10.628, "positions_angstrom": {"Al": [[1.636, 7.175, 8.796], [5.431, 6.883, 1.238], [2.506, 8.35, 0.721], [2.218, 1.931, 4.114], [8.695, 4.283, 3.33], [7.895, 2.168, 1.217], [8.383, 5.5, 0.72], [1.471, 4.466, 4.228], [7.299, 1.819, 6.492], [4.097, 5.524, 3.114], [4.29, 4.861, 7.943], [9.813, 9.0, 3.082], [4.632, 7.778, 9.255], [0.172, 8.164, 6.016], [3.064, 1.046, 1.036], [6.776, 5.648, 6.002], [9.218, 6.015, 8.092], [3.708, 9.894, 2.784], [5.227, 2.448, 9.939], [5.968, 4.21, 1.95], [9.778, 5.073, 5.68], [0.661, 0.001, 0.463], [10.103, 0.694, 5.288], [5.542, 0.004, 8.446], [3.037, 1.539, 7.352], [6.648, 5.371, 9.14], [0.238, 10.322, 7.91], [8.028, 0.894, 3.657], [2.658, 9.133, 7.145], [4.732, 3.47, 5.114], [1.989, 7.666, 3.985]], "Nb": [[0.778, 3.568, 1.043], [1.233, 4.374, 7.855]], "O": [[0.512, 3.366, 9.383], [2.879, 3.301, 7.557], [1.071, 4.785, 5.972], [4.58, 9.431, 4.227], [0.893, 8.443, 7.693], [8.247, 8.242, 3.381], [2.865, 0.811, 2.901], [9.073, 7.576, 8.93], [2.649, 8.478, 2.539], [10.484, 9.441, 1.508], [5.853, 2.098, 5.43], [5.652, 9.188, 9.469], [10.024, 1.342, 7.859], [1.234, 1.609, 0.799], [6.218, 8.486, 1.732], [8.462, 4.8, 9.64], [3.828, 2.362, 0.31], [9.64, 4.219, 1.417], [8.234, 2.576, 2.941], [8.542, 1.55, 5.334], [9.774, 6.716, 6.358], [2.469, 5.939, 3.723], [1.407, 3.205, 2.892], [6.584, 0.256, 7.001], [1.971, 0.154, 7.609], [8.113, 9.376, 0.07], [9.765, 4.225, 7.345], [10.286, 4.771, 4.002], [4.65, 10.501, 1.424], [6.776, 10.319, 4.351], [0.361, 5.939, 8.609], [0.258, 8.042, 4.115], [7.406, 0.561, 1.885], [5.417, 3.984, 9.042], [6.436, 3.033, 0.765], [5.203, 6.352, 8.494], [0.893, 1.627, 5.158], [4.444, 1.379, 8.386], [5.222, 4.167, 3.582], [1.782, 4.924, 0.728], [6.504, 7.266, 5.313], [7.499, 5.751, 7.578], [9.581, 0.009, 3.699], [8.036, 4.759, 5.051], [3.02, 3.458, 4.682], [6.707, 6.233, 0.115], [1.148, 7.712, 10.442], [10.53, 10.062, 9.631], [4.058, 7.588, 0.313], [2.365, 10.092, 0.441], [7.595, 2.702, 7.919], [10.199, 9.861, 6.271], [2.197, 8.294, 5.614], [3.531, 1.137, 5.594], [5.157, 4.746, 6.284], [8.988, 2.016, 10.504], [5.12, 6.963, 3.133], [2.681, 5.657, 8.261], [7.483, 5.087, 2.276], [6.279, 0.906, 9.928], [4.638, 5.248, 1.446], [9.32, 6.95, 1.038], [4.443, 9.7, 6.976], [3.112, 8.21, 8.578]], "Ta": [[6.461, 10.065, 0.595], [6.468, 8.325, 3.807], [9.692, 8.312, 10.473], [5.163, 0.129, 5.561], [9.261, 2.761, 8.794]]}}, "structure_relaxed_by_dft": {"cubic_cell_side_angstrom": 10.596, "positions_angstrom": {"Al": [[1.632, 7.153, 8.768], [5.42, 6.851, 1.242], [2.506, 8.321, 0.714], [2.204, 1.926, 4.097], [8.666, 4.28, 3.307], [7.885, 2.161, 1.218], [8.35, 5.481, 0.72], [1.457, 4.454, 4.203], [7.278, 1.825, 6.472], [4.071, 5.489, 3.101], [4.269, 4.84, 7.912], [9.786, 8.977, 3.078], [4.625, 7.749, 9.224], [0.161, 8.138, 5.998], [3.058, 1.047, 1.032], [6.748, 5.63, 5.984], [9.186, 6.0, 8.063], [3.695, 9.86, 2.779], [5.216, 2.439, 9.897], [5.938, 4.18, 1.934], [9.744, 5.052, 5.656], [0.659, 0.007, 0.46], [10.068, 0.701, 5.278], [5.533, 0.002, 8.413], [3.031, 1.54, 7.326], [6.627, 5.35, 9.104], [0.234, 10.29, 7.884], [8.001, 0.896, 3.645], [2.652, 9.105, 7.126], [4.713, 3.455, 5.095], [1.987, 7.643, 3.975]], "Nb": [[0.764, 3.556, 1.025], [1.225, 4.362, 7.834]], "O": [[0.508, 3.357, 9.36], [2.889, 3.31, 7.539], [1.06, 4.756, 5.951], [4.569, 9.394, 4.217], [0.891, 8.418, 7.666], [8.23, 8.217, 3.374], [2.846, 0.805, 2.892], [9.032, 7.557, 8.892], [2.637, 8.449, 2.527], [10.458, 9.416, 1.508], [5.835, 2.093, 5.414], [5.642, 9.159, 9.438], [9.987, 1.34, 7.83], [1.244, 1.609, 0.781], [6.201, 8.451, 1.738], [8.443, 4.769, 9.613], [3.833, 2.365, 0.323], [9.596, 4.211, 1.42], [8.198, 2.576, 2.94], [8.516, 1.554, 5.319], [9.742, 6.692, 6.338], [2.451, 5.921, 3.704], [1.385, 3.189, 2.874], [6.578, 0.258, 6.976], [1.965, 0.158, 7.583], [8.097, 9.334, 0.087], [9.731, 4.209, 7.326], [10.249, 4.772, 3.978], [4.645, 10.474, 1.429], [6.757, 10.294, 4.329], [0.356, 5.922, 8.588], [0.259, 8.019, 4.111], [7.383, 0.562, 1.877], [5.404, 3.969, 9.006], [6.436, 3.025, 0.744], [5.184, 6.33, 8.454], [0.888, 1.639, 5.159], [4.434, 1.382, 8.366], [5.2, 4.126, 3.559], [1.764, 4.92, 0.712], [6.476, 7.253, 5.325], [7.477, 5.726, 7.554], [9.558, 0.02, 3.687], [8.004, 4.74, 5.035], [3.003, 3.451, 4.66], [6.69, 6.217, 0.103], [1.147, 7.679, 10.414], [10.5, 10.027, 9.599], [4.056, 7.567, 0.314], [2.364, 10.059, 0.432], [7.551, 2.698, 7.91], [10.154, 9.831, 6.249], [2.211, 8.273, 5.596], [3.513, 1.136, 5.571], [5.135, 4.733, 6.256], [8.998, 1.99, 10.494], [5.102, 6.922, 3.135], [2.666, 5.644, 8.237], [7.44, 5.083, 2.269], [6.275, 0.906, 9.886], [4.614, 5.224, 1.433], [9.305, 6.916, 1.05], [4.432, 9.68, 6.975], [3.104, 8.185, 8.559]], "Ta": [[6.438, 10.031, 0.587], [6.446, 8.292, 3.797], [9.673, 8.272, 10.441], [5.152, 0.129, 5.545], [9.219, 2.756, 8.78]]}}, "run_times": ["melt and quench on the learned potential PET-MAD-S 1.6 (with VASP's single points, to correct its pressure), 6 runs (97 to 102 atoms): 6,316 to 11,788 s each on 4 vCPUs (AMD EPYC).", "r²SCAN+rVV10 relaxation in VASP, 6 runs (97 to 102 atoms): 196 to 523 s each on 16 vCPUs (AMD EPYC, Intel Xeon).", "r²SCAN response to a field in VASP, 4 runs (97 to 102 atoms): 880 to 1,964 s each on 16 vCPUs (AMD EPYC, Intel Xeon).", "r²SCAN+rVV10 force constants in VASP, 4 runs (97 to 102 atoms): 391 to 697 s each on 16 vCPUs (AMD EPYC, Intel Xeon).", "r²SCAN+rVV10 elastic constants in VASP, 6 runs (97 to 102 atoms): 801 to 1,617 s each on 16 vCPUs (AMD EPYC).", "HSE06 levels in VASP, 4 runs (97 to 102 atoms): 98 to 212 s each on 16 vCPUs (AMD EPYC, Intel Xeon).", "r²SCAN optical spectrum in VASP, 4 runs (97 to 102 atoms): 339 to 778 s each on 16 vCPUs (AMD EPYC, Intel Xeon)."]}